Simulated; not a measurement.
{"formula": "La2Ir7", "space_group": "R-3m", "property": "plasma frequency and Fermi velocity", "method": {"name": "r²SCAN", "program": "The DFT code and BoltzTraP2 26.3.1", "known_error": "In our tests on 28 metals, its plasma frequencies missed the measured ones by 13% in the median and were mostly too high, most of all in the magnets Fe and FeSn, at 1.7 and 2.6 times the measured."}, "notes": ["BoltzTraP2 interpolated the bands from 1344 irreducible k-points. The sums over the Fermi surface are at 300 K, without spin–orbit coupling. The plasma frequency is Drude's, unscreened. All electrons are taken to have one mean free path λ, which isn't calculated. Correlations that make electrons heavier are left out."], "structure": {"cell": {"a": 5.37, "c": 39.526}, "sites": [["La", "6c", 0, 0, 0.3526], ["La", "6c", 0, 0, 0.4497], ["Ir", "3a", 0, 0, 0], ["Ir", "6c", 0, 0, 0.112], ["Ir", "6c", 0, 0, 0.2221], ["Ir", "9d", 0.5, 0, 0.5], ["Ir", "18h", 0.1654, 0.8346, 0.9418]], "relaxed_in": "r²SCAN", "starting_structure": "a calculated one from the Materials Project"}, "values": {"plasma_frequency_eV": 2.94, "rms_fermi_velocity_1e5_m_per_s": 2.63, "resistivity_times_mean_free_path_1e-16_ohm_m2": 16.2, "lowest_plasma_frequency_eV": 2.46, "highest_plasma_frequency_eV": 3.16, "resistivity_times_mean_free_path_along_best_axis_1e-16_ohm_m2": 14.3, "resistivity_times_mean_free_path_along_worst_axis_1e-16_ohm_m2": 22.0}, "ground_state": {"method": "r²SCAN", "program": "dft", "energy_above_hull_meV_per_atom": 20, "magnetic_order": "none"}, "notes_on_the_results": {"notes": ["The plasma frequency is 3.16 eV in the ab plane and 2.46 along c, with a root mean square of 2.94.", "The resistivity times λ is 14.3 × 10⁻¹⁶ Ω m² in the ab plane and 22.0 along c, with a harmonic mean of 16.2."]}, "run_times": {"this_property": ["r²SCAN single point with band energies, 10 runs (18 atoms, 169 k-points): from 12 s (bands at 42 k-points) to 82 s (bands at 672 k-points) on 16 vCPUs (AMD EPYC), summing to 7.4 min.", "BoltzTraP2, band interpolation and Boltzmann transport, 5 runs (18 atoms, 13 bands): from 3 s (42 irreducible k-points) to 14 s (1,344 irreducible k-points) on 4 vCPUs (Intel Xeon), summing to 28 s.", "Together these used 2.0 vCPU-hours."]}}